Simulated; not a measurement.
{"formula": "Ca8Cu2Zn", "space_group": "Cm", "property": "plasma frequency and Fermi velocity", "method": {"name": "r²SCAN", "program": "The DFT code and BoltzTraP2 26.3.1", "known_error": "In our tests on 28 metals, its plasma frequencies missed the measured ones by 13% in the median and were mostly too high, most of all in the magnets Fe and FeSn, at 1.7 and 2.6 times the measured."}, "notes": ["BoltzTraP2 interpolated the bands from 3938 irreducible k-points. The sums over the Fermi surface are at 300 K, without spin–orbit coupling. The plasma frequency is Drude's, unscreened. All electrons are taken to have one mean free path λ, which isn't calculated. Correlations that make electrons heavier are left out."], "values": {"plasma_frequency_eV": 2.31, "rms_fermi_velocity_1e5_m_per_s": 3.01, "resistivity_times_mean_free_path_1e-16_ohm_m2": 30.2, "lowest_plasma_frequency_eV": 2.0, "highest_plasma_frequency_eV": 2.6, "resistivity_times_mean_free_path_along_best_axis_1e-16_ohm_m2": 25.2, "resistivity_times_mean_free_path_along_worst_axis_1e-16_ohm_m2": 36.7}, "structure": {"cell": {"a": 9.11, "b": 13.352, "c": 6.069, "beta": 105.79}, "sites": [["Ca", "2a", 0, 0, 0], ["Ca", "2a", 0.2648, 0, 0.6192], ["Ca", "4b", 0.1286, 0.2711, 0.8045], ["Ca", "4b", 0.3314, 0.3687, 0.395], ["Ca", "4b", 0.4292, 0.1323, 0.2064], ["Cu", "4b", 0.133, 0.1862, 0.3134], ["Zn", "2a", 0.6322, 0, 0.9461]], "relaxed_in": "r²SCAN", "starting_structure": "a calculated one from the Alexandria database"}, "ground_state": {"method": "r²SCAN", "program": "dft", "energy_above_hull_meV_per_atom": 93, "magnetic_order": "none"}, "notes_on_the_results": {"notes": ["The plasma frequency is 2.60 eV at 7° from a, 2.30 along b and 2.00 at 7° from the normal to the ab plane, with a root mean square of 2.31. On their own k-mesh, these sums have 0.73 states per eV and atom at the Fermi level.", "The resistivity times λ is 25.2 × 10⁻¹⁶ Ω m² at 9° from a, 30.7 along b and 36.7 at 9° from the normal to the ab plane, with a harmonic mean of 30.2."]}, "run_times": {"this_property": ["r²SCAN single point with band energies, 11 runs (11 atoms, 150 k-points): from 22 s (bands at 63 k-points) to 2.1 min (bands at 1,313 k-points) on 16 vCPUs, summing to 10 min.", "BoltzTraP2, band interpolation and Boltzmann transport, 4 runs (11 atoms, 9 bands): from 2 s (471 irreducible k-points) to 7 s (1,328 irreducible k-points) on 4 vCPUs (AMD EPYC), summing to 15 s.", "BoltzTraP2, band interpolation and Boltzmann transport (11 atoms, 9 bands, 3,938 irreducible k-points): 37 s on 32 vCPUs (Intel Xeon).", "Together these used 3.1 vCPU-hours."]}}